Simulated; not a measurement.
{"formula": "Ba3Rh2MoO9", "space_group": "P6_3/mmc", "property": "dielectric response", "method": {"name": "r²SCAN perturbation theory, at 0 K", "program": "dft"}, "notes": ["In our tests on crystals that have gaps under 1.5 eV and no Pb or Bi, the electronic permittivity was up to 40% off.", "The indices and the reflectance, at normal incidence, hold well below the gap and above the vibrations, and the polarisability is by Clausius and Mossotti's relation. A single permittivity is a mean over directions, and the single index and the reflectance follow from the mean electronic permittivity. The principal indices are listed lowest first, and the birefringence is their spread.", "Tensors have x along a and y in the plane of a and b, and a Born tensor is that of the atom at its site's listed position, with a row for each direction of the field. An element's sites are numbered in the structure's order.", "The listed frequencies are harmonic, at Γ and transverse, with each degenerate set given once. Stability away from Γ wasn't calculated.", "The remaining notes are on the crystal's structure and ground state.", "In our tests on compounds of Rh, Ir, Pd, Pt or Au with oxygen or a halogen, the gap in r²SCAN was typically 30 to 50% narrower than HSE06's, which may itself be too wide."], "caution": "Some of these results are doubtful; see the notes after them.", "values": {"static_permittivity": 21.9, "electronic_permittivity": 7.45, "ionic_permittivity": 14.4, "refractive_index": 2.73, "principal_refractive_indices": [2.662, 2.662, 2.859], "birefringence": 0.197, "reflectance_below_the_gap": 0.215, "electronic_polarisability_Å3_per_formula_unit": 33.0, "static_permittivity_tensor": [[20.2, 0, 0], [0, 20.2, 0], [0, 0, 25.2]], "electronic_permittivity_tensor": [[7.09, 0, 0], [0, 7.09, 0], [0, 0, 8.17]], "born_charges_e": [{"site": "Ba1", "mean": 2.84, "tensor": [[2.7, 0, 0], [0, 2.7, 0], [0, 0, 3.12]]}, {"site": "Ba2", "mean": 3.13, "tensor": [[3.35, 0, 0], [0, 3.35, 0], [0, 0, 2.67]]}, {"site": "Rh", "mean": 1.64, "tensor": [[1.16, 0, 0], [0, 1.16, 0], [0, 0, 2.6]]}, {"site": "Mo", "mean": 9.6, "tensor": [[9.56, 0, 0], [0, 9.56, 0], [0, 0, 9.7]]}, {"site": "O1", "mean": -2.16, "tensor": [[-1.16, 0, 0], [0, -2.94, 0], [0, 0, -2.38]]}, {"site": "O2", "mean": -2.58, "tensor": [[-1.49, 0, 0], [0, -3.55, -1.58], [0, -1.77, -2.7]]}], "infrared_active_frequencies_cm-1": [81, 105, 106, 127, 211, 237, 286, 357, 381, 394, 482, 498, 635, 649], "permittivity_that_each_adds": [0.95, 0.03, 2.69, 4.99, 0.45, 0.02, 0.0, 0.37, 0.9, 1.02, 0.69, 1.21, 0.66, 0.42], "other_optical_frequencies_cm-1": [60, 67, 79, 85, 88, 97, 112, 114, 122, 128, 131, 137, 163, 166, 168, 177, 220, 248, 258, 288, 289, 294, 326, 328, 346, 372, 373, 402, 410, 413, 418, 420, 452, 456, 516, 537, 596, 599, 616, 659, 668, 728, 774, 777], "highest_polar_longitudinal_frequency_cm-1": 723}, "structure": {"cell": {"a": 5.721, "c": 14.302}, "sites": [["Ba", "2b", 0, 0, 0.25], ["Ba", "4f", "1/3", "2/3", 0.0971], ["Rh", "4f", "1/3", "2/3", 0.6561], ["Mo", "2a", 0, 0, 0], ["O", "6h", 0.515, 0.03, 0.25], ["O", "12k", 0.1592, 0.3184, 0.5768]], "relaxed_in": "r²SCAN", "starting_structure": "a guess, made by putting other elements into another crystal's structure, and relaxing or resizing it with learned potentials"}, "ground_state": {"method": "r²SCAN", "program": "dft", "energy_above_hull_meV_per_atom": 0, "magnetic_order": "none"}, "notes_on_the_results": {"notes": ["The k-mesh may be coarse for the vibrations. It wasn't refined further, since a small error in their forces would change the static permittivity by under 4%.", "The least direct gap is only 1.46 eV in r²SCAN, whose gaps are usually too narrow, so the electronic permittivity and the figures that grow with it may be too large. In our tests r²SCAN's ε∞ was 7% above measurement in GaAs, but 29% in Cu₂O, whose band edge has d states.", "Of the 14.4 that the ions add to the mean permittivity, 4.99 comes from the vibration at 127 cm⁻¹ (kinetic energy 54% Ba, 22% Rh and 16% O), 2.69 from that at 106 cm⁻¹ (70% Ba, 19% Rh and 10% O) and 1.21 from that at 498 cm⁻¹ (86% O and 14% Rh). The lowest vibration that adds 0.1 or more is at 81 cm⁻¹ (78% Ba), and adds 0.95. The polar vibrations' mean frequency, weighted by what each adds and taken over inverse squares, is 140 cm⁻¹.", "The lowest optical vibration's kinetic energy is 51% Ba, 18% Mo, 17% O and 13% Rh, and the highest one's 99% O.", "The structure's symmetry forbids piezoelectricity."], "on_the_method": {"known_error": "In our tests against measurements, in r²SCAN, electronic permittivities over 5, in transition metals' compounds, were typically 16% too high (12 crystals), and static ones from 20 to 40 were 16% off (20, mostly measured at room temperature)."}}, "run_times": {"this_property": ["r²SCAN DFPT Γ-point phonons, permittivity and Born charges with their ground state (30 atoms, 108 k-points, further k-points of its own for the field's response): 97 s on 16 vCPUs (AMD EPYC)."]}}